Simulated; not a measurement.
{"formula": "TlMoHCl6", "space_group": "P1", "property": "orbital make-up of the electronic states", "method": {"name": "r²SCAN+U+rVV10 (U = 2.7 eV on Mo), with Löwdin's projections of the states", "program": "our DFT code", "known_error": "In our tests on eleven compounds of Cr to Ni, VASP's U, which acts on other orbitals than our DFT code's, gave the d states 1 to 9 points more of the valence edge, in one made the lowest empty state another band's, and moved the d states' centre up by up to 0.4 eV and the anion's p down by up to 0.6 in the five where those were compared, while another choice of orbitals often changes a share by 10 to 60% of itself."}, "notes": ["Our DFT code projects the states on free atoms' orbitals, made orthogonal by Löwdin's method, and our own script averages over energy, so counts and shares are approximate.", "A shell's centre is the mean energy of the middle 80% of its filled states, over all its element's atoms, and its marks are the means around their 10% and 90% points. Its count includes its share of the bonds, so a formally empty shell has one too.", "Energies are from the valence-band top, and states are counted down to −12 eV, or −17 for Tl 6s, Tl 6p, Mo 4d and Cl 3p. A shell may have gaps between its marks, so its centre is a mean and needn't be a level. Weight in a distant band can pull a mark far out, and the centre too.", "The U lowers the filled states of the shell that it acts on and raises the empty ones, so these figures depend on its size.", "The shares of the highest filled and the lowest empty state are means over any states that are degenerate with them. Those within 0.3 eV can differ, since a flatter band nearby can outweigh that state.", "The rest of the states lies in shells that aren't named, such as most elements' outer s, or in no orbital, as between the atoms. Most metals' empty p shells aren't projected on, so their neighbours' counts and shares take in part of that weight.", "These states are calculated without spin–orbit coupling, which would split Tl 6p.", "The remaining notes are on the crystal's structure and ground state.", "r²SCAN+U+rVV10 can choose the wrong magnetic order, or give one to a crystal that really has none."], "caution": "The crystal's structure or ground state is in some doubt; see the notes after the results.", "structure": {"cell": {"a": 6.155, "b": 6.211, "c": 6.698, "alpha": 97.3, "beta": 100.68, "gamma": 111.15}, "sites": [["Tl", "1a", 0, 0, 0], ["Mo", "1a", 0.8778, 0.38, 0.4816], ["H", "1a", 0.8473, 0.8563, 0.4749], ["Cl", "1a", 0.1987, 0.6671, 0.7425], ["Cl", "1a", 0.0941, 0.1189, 0.4993], ["Cl", "1a", 0.6517, 0.6449, 0.4691], ["Cl", "1a", 0.5624, 0.0877, 0.2087], ["Cl", "1a", 0.6801, 0.22, 0.7283], ["Cl", "1a", 1.0589, 0.5396, 0.2209]], "relaxed_in": "r²SCAN+U+rVV10 (U = 2.7 eV on Mo)", "starting_structure": "a calculated one from the Alexandria database"}, "values": {"filled_shells": {"Tl 6s": {"electrons_per_atom": 2.0, "centre_eV": -3.13, "lower_mark_eV": -4.7, "upper_mark_eV": -0.7}, "Tl 6p": {"electrons_per_atom": 0.7, "centre_eV": null, "lower_mark_eV": null, "upper_mark_eV": -1.0}, "Mo 4d": {"electrons_per_atom": 4.4, "centre_eV": null, "lower_mark_eV": null, "upper_mark_eV": -0.5}, "H 1s": {"electrons_per_atom": 0.5, "centre_eV": -6.41, "lower_mark_eV": -6.6, "upper_mark_eV": -4.9}, "Cl 3p": {"electrons_per_atom": 5.3, "centre_eV": -2.28, "lower_mark_eV": -4.4, "upper_mark_eV": -0.8}}, "shares_within_0.3_eV_of_the_valence_band_top_percent": {"Cl 3p": 62, "Mo 4d": 28, "Tl 6s": 6, "Tl 6p": 2, "the rest": 1}, "shares_within_0.3_eV_of_the_conduction_band_bottom_percent": {"Mo 4d": 64, "Cl 3p": 32, "Tl 6p": 1, "the rest": 2}, "shares_of_the_highest_filled_state_percent": {"Cl 3p": 60, "Mo 4d": 24, "Tl 6s": 13, "Tl 6p": 2, "the rest": 1}, "shares_of_the_lowest_empty_state_percent": {"Mo 4d": 68, "Cl 3p": 29, "Tl 6p": 1, "the rest": 3}}, "ground_state": {"method": "r²SCAN+U+rVV10", "program": "our DFT code", "energy_above_hull_meV_per_atom": 71, "magnetic_order": "antiferromagnetic"}, "notes_on_the_results": {"notes": ["Part of Tl 6p lies far down, among the s bands, which pull its lower mark down to −14.7 eV, and can pull its centre too, which comes out at −5.13 eV, so neither is given as a value.", "Part of Mo 4d lies far down, among the s bands, which pull its lower mark down to −8.0 eV, and can pull its centre too, which comes out at −3.29 eV, so neither is given as a value.", "The remaining notes are on the crystal's structure and ground state.", "The crystal's relaxation moved far from the starting structure.", "The electrons with a U may settle in several states, and this is the lowest that a search found in this cell.", "The gap in r²SCAN+U+rVV10 may be too narrow, but a U on Mo or W can also open a gap in a crystal that is really a metal."]}, "run_times": {"this_property": ["Our DFT code, r²SCAN+U+rVV10 single point with density of states (18 atoms, 48 k-points, 486-point k-mesh for the density of states, spin-polarised): 3.9 min on 16 vCPUs (Intel Xeon)."]}}